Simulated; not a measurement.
{"defect": "interstitial O", "stack": "monoclinic ZrO₂(010) between TiN(001) electrodes", "series": ["Interstitial O, in a stack of monoclinic ZrO₂(010) between TiN(001) electrodes, by its depth", "Interstitial O at the interface, for monoclinic ZrO₂ between electrodes, by the electrode", "Interstitials at interface 1, in a stack of monoclinic ZrO₂(010) between TiN(001) electrodes, by the element"], "model": "The clean cell has 288 atoms and an area of 108 Å², with sides of 10.7 and 10.8 Å. It repeats the electrode and the oxide with no vacuum, so it's a shorted capacitor with two interfaces, whose outer planes of metal are 21.6 Å apart. The electrode is 5 atomic planes of rock-salt TiN(001). It's strained by +3.3% and −2.3% in the plane, to fit the oxide, which has r²SCAN's lattice. The oxide has its exact formula, with no further oxygen for the electrode. From interface 1 to 2, its planes of 8 cations have 12, 12, 16, 16, 16, 16, 13 and 11 O atoms before, between and after them. The electrode has drawn O outwards, so that the oxide's outer layers are rebuilt and have O vacancies of their own. The learned potential PET-MAD annealed its faces from 2200 K, with springs that kept the electrode whole and the layers from mixing. r²SCAN took the lowest of 3 such stacks, tried 14 local disturbances on it (none of the last round lowered it by over 0.06 eV), and relaxed its atoms and period. It is one model, and a real interface has many structures. This stack's scavenging energies on an inner site of N are for the electrode's middle plane. ", "method": "Plane-wave PAW DFT, with waves that fade out about a cutoff of 510 eV and end at 561, a shifted 2×2×1 k-mesh and 0.2 eV of Gaussian smearing, extrapolated to none. The meta-GGA r²SCAN relaxed all the atoms. The screened hybrid HSE06, the meta-GGA LAK and the GGA PBEsol are single points on its structures. Each functional's last run had a search for lower electronic states, and a free spin unless a note says otherwise. A hybrid gives the oxide the widest gap of these, and is the least suited to the metal. The learned potential PET-MAD tried it in 14 voids of this region, and relaxed 30 more starts around the best. r²SCAN relaxed 2 of the resulting forms. Before r²SCAN's lowest form was chosen, another learned potential relaxed 64 distortions of the best so far, which gave no new form to try. The lattice is the clean stack's. Every formation energy includes r²SCAN's step to a 4×4×1 mesh, which is +0.03 eV. The oxide's band edges are its bulk's in the same functional, lined up by the potential at its inner atoms. The cell is neutral, so any charge on the defect comes from the electrodes, whose Fermi level sets it. Every value is for this cell's 9.2 × 10¹³ defects per cm², with no correction to a lone defect. Inside the oxide that density favours smaller charges, lowers a positive defect's levels and raises a negative one's. No value has vibrations or temperature.", "known_errors": "Against 10 measured barriers for electrons, in stacks with stoichiometric interfaces, HSE06 was 1.34 eV off on average (42% of their size), mostly too low. That failed our check, as it did no better between like cases than predicting no change. Against 8 measured barriers for electrons, in stacks with oxidised interfaces, HSE06 was 0.80 eV off on average (25% of their size), mostly too low. That failed our check, as it did no better between like cases than predicting no change. A defect's shift of the barrier had the measured sign in 9 of 9 cases in HSE06, as a median over sites, though 7 of those medians were under 0.1 eV. No formation energy or size of a shift was checked. Where this model's barriers differ from a real gate's, a defect inside the oxide can take another charge there, and its energy differs by about its charge times that. In r²SCAN, doubling the cell's area (at one k-point) lowered the formation energies of charged defects inside the oxide by 0.07 to 0.21 eV in HfO₂ (four cases, averaging 3.5% of their mean size) and by 0.4 to 0.5 eV in SiO₂ (three, 23%). It moved two in amorphous Al₂O₃ by −0.1 and +0.7 eV, the second of which had rebuilt the small cell's glass, and two at an interface by up to 0.06 eV. A harder search, from other random starts, agreed within 0.02 eV in 22 of 23 sampled cases, and lowered one O vacancy in a glass by 1.4 eV (23%). Both used only PET-MAD. Further starts from another learned potential lowered 5 of 50 cases by over 0.1 eV, by a median of 0.4 eV (19%) and up to 4.8, and the method says whether this case had those. No search annealed, so a lower form can still be missed, above all in a glass.", "notes": ["In PBEsol the oxide's inner atoms hold a little charge at the Fermi level, in the tails of the electrode's states or in states of their own."], "conventions": "A formation energy exchanges atoms with O₂ molecules. Edges and peaks count from the Fermi level, and the near atoms' places from the defect, with z rising through the oxide from interface 1 to 2. The barrier runs from the Fermi level to the oxide's conduction edge. The bands' shift fades towards a far electrode because the two are shorted. The barrier's shift follows that of the bands back to the nearer interface, and a positive one raises the electrode's effective work function. A peak is one in the density of Kohn–Sham states on the oxide's atoms near the defect, between −5 and +2.8 eV, and isn't a charge transition level. An orbital of both spins that lay wholly on those atoms would count as two states.", "formation_energy_eV": {"HSE06": -5.34, "LAK": -5.57, "r²SCAN": -5.53, "PBEsol": -5.05}, "electron_barrier_of_the_clean_interface_eV": {"HSE06": 0.57, "LAK": 0.39, "r²SCAN": 0.38, "PBEsol": 0.32}, "shift_of_that_barrier_eV": {"HSE06": 0.27, "LAK": 0.23, "r²SCAN": 0.23, "PBEsol": 0.19}, "agreement_of_the_functionals": {"formation_energy": "the same sign in all, with a spread of 0.52 eV, or 10% of its mean size", "shift_of_the_barrier": "the same sign in all, with a spread of 0.08 eV, or 35% of its mean size"}, "relaxed_structure": {"r²SCAN": {"bonds_angstrom": {"O289": {"Ti111": 2.07, "Zr135": 2.14, "Zr129": 2.18, "Zr130": 2.3}}, "new_bonds_between_host_atoms_angstrom": {"O123–Zr155": 2.13, "O123–Zr157": 2.14, "Zr129–O140": 2.18, "Zr129–O147": 2.44}, "broken_bonds_angstrom": {"N107–Zr129": 3.02, "Ti111–O123": 4.41, "O123–Zr135": 3.46, "Zr134–O148": 3.03}, "largest_move_of_a_host_atom_angstrom": {"within 5 Å": 2.15, "beyond": 0.34}, "near_atoms_angstrom": {"O289": [0.0, 0.0, 0.0], "Ti111": [-0.11, -0.06, -2.06], "Zr135": [-0.01, 2.13, 0.22], "Zr129": [-0.63, -1.82, 1.02], "Zr130": [2.22, -0.34, 0.47], "O123": [0.72, -0.59, 2.23], "O126": [1.54, -2.32, 0.09], "N106": [2.04, -0.4, -1.92], "O127": [2.23, 1.75, 0.18], "N99": [0.24, 2.11, -1.96], "N107": [-0.37, -2.13, -1.97], "N100": [-2.11, 0.39, -2.09], "O140": [-1.85, -0.58, 2.34], "O151": [0.2, 2.09, 2.27], "O145": [-2.49, -1.94, 0.1], "O121": [-1.93, 2.52, 0.05], "Zr155": [-0.61, 0.55, 3.45]}}}, "electrons": {"HSE06": {"oxide_edges_nearest_the_defect_in_the_clean_stack_eV": {"valence": -4.64, "conduction": 0.57}, "those_edges_as_the_layer_of_defects_shifts_them_eV": {"valence": -4.46, "conduction": 0.75}, "peaks_that_it_adds_in_that_gap": "none found", "bader_electrons_gained_by_the_electrode": -0.76, "bader_charges": {"O289": -1.38, "Ti111": 1.97, "Zr135": 2.61, "Zr129": 2.72, "Zr130": 2.67}, "their_changes_from_the_clean_stack": {"Ti111": 0.1, "Zr135": 0.04, "Zr129": 0.14, "Zr130": 0.1}, "spin_on_the_near_atoms_muB": 0.01, "shift_of_the_oxide's_bands_eV_by_distance_from_that_interface": {"5 Å": 0.19, "8 Å": 0.19, "11 Å": 0.14, "14 Å": 0.11, "17 Å": 0.07}}, "LAK": {"oxide_edges_nearest_the_defect_in_the_clean_stack_eV": {"valence": -3.9, "conduction": 0.39}, "those_edges_as_the_layer_of_defects_shifts_them_eV": {"valence": -3.75, "conduction": 0.54}, "peaks_that_it_adds_in_that_gap": "none found", "bader_electrons_gained_by_the_electrode": -0.76, "bader_charges": {"O289": -1.38, "Ti111": 1.98, "Zr135": 2.61, "Zr129": 2.71, "Zr130": 2.66}, "their_changes_from_the_clean_stack": {"Ti111": 0.1, "Zr135": 0.04, "Zr129": 0.12, "Zr130": 0.09}, "spin_on_the_near_atoms_muB": 0.0, "shift_of_the_oxide's_bands_eV_by_distance_from_that_interface": {"5 Å": 0.15, "8 Å": 0.16, "11 Å": 0.11, "14 Å": 0.09, "17 Å": 0.06}}, "r²SCAN": {"oxide_edges_nearest_the_defect_in_the_clean_stack_eV": {"valence": -3.78, "conduction": 0.38}, "those_edges_as_the_layer_of_defects_shifts_them_eV": {"valence": -3.62, "conduction": 0.54}, "peaks_that_it_adds_in_that_gap": "none found", "bader_electrons_gained_by_the_electrode": -0.74, "bader_charges": {"O289": -1.36, "Ti111": 1.92, "Zr135": 2.57, "Zr129": 2.67, "Zr130": 2.62}, "their_changes_from_the_clean_stack": {"Ti111": 0.09, "Zr135": 0.03, "Zr129": 0.13, "Zr130": 0.09}, "spin_on_the_near_atoms_muB": 0.0, "shift_of_the_oxide's_bands_eV_by_distance_from_that_interface": {"5 Å": 0.16, "8 Å": 0.16, "11 Å": 0.12, "14 Å": 0.09, "17 Å": 0.06}}, "PBEsol": {"oxide_edges_nearest_the_defect_in_the_clean_stack_eV": {"valence": -3.27, "conduction": 0.32}, "those_edges_as_the_layer_of_defects_shifts_them_eV": {"valence": -3.15, "conduction": 0.44}, "peaks_that_it_adds_in_that_gap": "none found", "bader_electrons_gained_by_the_electrode": -0.68, "bader_charges": {"O289": -1.3, "Ti111": 1.81, "Zr135": 2.46, "Zr129": 2.56, "Zr130": 2.51}, "their_changes_from_the_clean_stack": {"Ti111": 0.09, "Zr135": 0.04, "Zr129": 0.12, "Zr130": 0.09}, "spin_on_the_near_atoms_muB": 0.0, "shift_of_the_oxide's_bands_eV_by_distance_from_that_interface": {"5 Å": 0.12, "8 Å": 0.13, "11 Å": 0.08, "14 Å": 0.06, "17 Å": 0.03}}}, "run_times": ["survey of an interstitial's places with the learned potential PET-MAD (289 atoms): 263 s on 16 vCPUs (AMD EPYC).", "search of the defect's forms with the learned potential PET-MAD (289 atoms): 548 s on 16 vCPUs (AMD EPYC).", "relaxation with r²SCAN (288 atoms): 156 s on 16 vCPUs (AMD EPYC).", "single point with r²SCAN, 5 runs (288 to 289 atoms): 542 to 1,011 s each on 32 vCPUs (AMD EPYC).", "relaxation with r²SCAN, 4 runs (288 to 289 atoms): 339 to 526 s each on 32 vCPUs (AMD EPYC).", "relaxations with a learned potential, and not DFT (289 atoms): 12 s on one shared H100.", "single point with HSE06 (288 atoms): 288 s on one H200.", "single point with HSE06 (289 atoms): 211 s on one H100.", "single point with LAK, 2 runs (288 to 289 atoms): 755 to 827 s each on 32 vCPUs (AMD EPYC).", "single point with PBEsol, 2 runs (288 to 289 atoms): 513 to 1,266 s each on 32 vCPUs (AMD EPYC)."]}